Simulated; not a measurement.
{"formula": "Hf2ZrAu4Sn4", "space_group": "I-42m", "property": "elastic stiffness", "method": {"name": "r²SCAN, from the stresses under strains of about 1% with the atoms relaxed, at 0 K", "program": "dft", "known_error": "In our tests of r²SCAN on semiconductors and insulators without moments, the bulk modulus was typically 6% from the measured one (167 crystals), and the shear modulus 4%, mostly too high (57)."}, "notes": ["The constants are the independent ones, in Voigt's notation, with x along a and y in the plane of a and b.", "The first three moduli are a polycrystal's, as Hill's means of Reuss's and Voigt's bounds, and they give the sound speeds and the Debye temperature. The hydrostatic bulk modulus is a single crystal's, in the limit of zero pressure. The minimum conductivity is Cahill's estimate of what vibrations alone would carry in the same solid fully disordered, at high temperature, and isn't the crystal's.", "An elastically stable crystal can still have unstable vibrations.", "The values leave out spin–orbit coupling.", "The remaining notes are on the crystal's structure and ground state.", "In an intermetallic compound, boride, carbide or silicide of a transition metal, the gap in r²SCAN can be too wide as well as too narrow."], "structure": {"cell": {"a": 6.439, "c": 12.78}, "sites": [["Hf", "4d", 0, 0.5, 0.25], ["Zr", "2a", 0, 0, 0], ["Au", "8i", 0.2393, 0.2393, 0.129], ["Sn", "4c", 0, 0.5, 0], ["Sn", "4e", 0, 0, 0.2655]], "relaxed_in": "r²SCAN", "starting_structure": "a calculated one from the Open Quantum Materials Database"}, "values": {"bulk_modulus_GPa": 105, "shear_modulus_GPa": 43.1, "young_modulus_GPa": 114, "poisson_ratio": 0.32, "elastically_stable": true, "elastic_constants_GPa": {"C11": 147, "C12": 88.3, "C13": 83.8, "C33": 143, "C44": 53.3, "C66": 57.6}, "density_g_per_cm3": 10.7, "hydrostatic_bulk_modulus_GPa": 105, "bulk_modulus_bounds_GPa": [105, 105], "shear_modulus_bounds_GPa": [41.3, 44.9], "universal_anisotropy_index": 0.44, "bulk_over_shear_modulus": 2.45, "young_moduli_along_x_y_z_GPa": [82.0, 82.0, 83.8], "linear_compressibilities_along_x_y_z_per_TPa": [3.03, 3.03, 3.43], "longitudinal_sound_speed_km_per_s": 3.9, "transverse_sound_speed_km_per_s": 2.0, "mean_sound_speed_km_per_s": 2.25, "debye_temperature_K": 231, "minimum_lattice_thermal_conductivity_W_per_m_K": 0.53}, "ground_state": {"method": "r²SCAN", "program": "dft", "energy_above_hull_meV_per_atom": 2, "magnetic_order": "none"}, "run_times": {"this_property": ["r²SCAN relaxation in a fixed cell for the elastic constants, 5 runs (11 atoms, 200 k-points): from 7 s (2 steps) to 51 s (4 steps) on 16 vCPUs, summing to 3.3 min."]}}